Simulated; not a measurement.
{"formula": "Cd3Te2Se", "space_group": "Cc", "property": "Raman spectrum", "method": {"name": "harmonic modes at Γ, from force constants by displacements in r²SCAN+rVV10, and Born charges and Raman tensors by perturbation theory in r²SCAN, with Placzek's formula for a powder's areas at 532 nm and 300 K, off resonance", "program": "The DFT code, with our own scripts for the modes, their symmetries and their areas", "known_error": "In our tests on 40 insulators, half of 110 measured Raman lines were met within 1.4%, and nine in ten within 7%; the line of largest area was the one that is measured strongest in 8 of 10 crystals (whose spectra we took from memory), and no efficiency was set against a measured one."}, "notes": ["Strongest means of largest area. Widths aren't calculated, and a narrow line may stand taller.", "Only a few kinds of bond are examined in naming a mode's motion, so it may also stretch others.", "Stability away from Γ wasn't calculated.", "The values leave out spin–orbit coupling.", "The remaining notes are on the crystal's structure and ground state.", "Without spin–orbit coupling, a narrow gap in r²SCAN+rVV10 of a compound of Sb, Te, Hg or Tl can be too wide as well as too narrow.", "With spin–orbit coupling a gap in r²SCAN+rVV10 is usually too narrow, so it needn't be nearer the real one than the gap without."], "caution": "Some of these results are doubtful; see the notes after them.", "values": {"lines_allowed_by_symmetry": 33, "strongest_line_cm-1": 117, "strongest_line_percent_of_area": 27, "strongest_line_efficiency_1e-9_per_cm_per_sr": 180, "total_efficiency_1e-9_per_cm_per_sr": 660, "lines": [{"frequency_cm-1": 28, "symmetry": "A″", "area_percent_of_strongest": null, "kinetic_energy_and_motion": "Cd 56%, Te 35%"}, {"frequency_cm-1": 28, "symmetry": "A′", "area_percent_of_strongest": null, "kinetic_energy_and_motion": "Cd 56%, Te 35%"}, {"frequency_cm-1": 35, "symmetry": "A′", "area_percent_of_strongest": null, "kinetic_energy_and_motion": "Cd 59%, Te 37%"}, {"frequency_cm-1": 37, "symmetry": "A″", "area_percent_of_strongest": null, "kinetic_energy_and_motion": "Cd 63%, Te 25%"}, {"frequency_cm-1": 41, "symmetry": "A″", "area_percent_of_strongest": null, "kinetic_energy_and_motion": "Cd 64%, Te 29%"}, {"frequency_cm-1": 41, "symmetry": "A′", "area_percent_of_strongest": null, "kinetic_energy_and_motion": "Cd 66%, Te 21%"}, {"frequency_cm-1": 52, "symmetry": "A″", "area_percent_of_strongest": 22, "kinetic_energy_and_motion": "Cd 67%, Te 25%"}, {"frequency_cm-1": 52, "symmetry": "A′", "area_percent_of_strongest": 24, "kinetic_energy_and_motion": "Cd 66%, Te 25%"}, {"frequency_cm-1": 53, "symmetry": "A″", "area_percent_of_strongest": 5, "kinetic_energy_and_motion": "Cd 69%, Te 24%"}, {"frequency_cm-1": 54, "symmetry": "A′", "area_percent_of_strongest": 11, "kinetic_energy_and_motion": "Cd 70%, Te 20%"}, {"frequency_cm-1": 111, "symmetry": "A″", "area_percent_of_strongest": 2, "kinetic_energy_and_motion": "Cd 76%, Te 19%"}, {"frequency_cm-1": 112, "symmetry": "A″", "area_percent_of_strongest": "<1", "kinetic_energy_and_motion": "Cd 68%, Te 26%"}, {"frequency_cm-1": 112, "symmetry": "A′", "area_percent_of_strongest": 4, "kinetic_energy_and_motion": "Cd 81%"}, {"frequency_cm-1": 117, "symmetry": "A″", "area_percent_of_strongest": 4, "kinetic_energy_and_motion": "Cd 70%, Te 22%"}, {"frequency_cm-1": 117, "symmetry": "A′", "area_percent_of_strongest": 100, "kinetic_energy_and_motion": "Cd 72%, Te 18%"}, {"frequency_cm-1": 135, "symmetry": "A′", "area_percent_of_strongest": 10, "kinetic_energy_and_motion": "Te 66%, Cd 29%; stretches Cd–Te"}, {"frequency_cm-1": 138, "symmetry": "A″", "area_percent_of_strongest": 1, "kinetic_energy_and_motion": "Te 63%, Cd 31%; stretches Cd–Te"}, {"frequency_cm-1": 140, "symmetry": "A′", "area_percent_of_strongest": 32, "kinetic_energy_and_motion": "Te 57%, Cd 40%; stretches Cd–Te"}, {"frequency_cm-1": 140, "symmetry": "A″", "area_percent_of_strongest": 15, "kinetic_energy_and_motion": "Te 52%, Cd 47%; stretches Cd–Te"}, {"frequency_cm-1": 142, "symmetry": "A′", "area_percent_of_strongest": 10, "kinetic_energy_and_motion": "Cd 50%, Te 50%; stretches Cd–Te"}, {"frequency_cm-1": 144, "symmetry": "A″", "area_percent_of_strongest": 8, "kinetic_energy_and_motion": "Te 51%, Cd 47%; stretches Cd–Te"}, {"frequency_cm-1": 145, "symmetry": "A′", "area_percent_of_strongest": 9, "kinetic_energy_and_motion": "Te 51%, Cd 46%; stretches Cd–Te"}, {"frequency_cm-1": 148, "symmetry": "A′", "area_percent_of_strongest": 4, "kinetic_energy_and_motion": "Te 57%, Cd 41%; stretches Cd–Te"}, {"frequency_cm-1": 148, "symmetry": "A″", "area_percent_of_strongest": 6, "kinetic_energy_and_motion": "Te 55%, Cd 40%; stretches Cd–Te"}, {"frequency_cm-1": 151, "symmetry": "A″", "area_percent_of_strongest": 6, "kinetic_energy_and_motion": "Te 58%, Cd 42%; stretches Cd–Te"}, {"frequency_cm-1": 152, "symmetry": "A′", "area_percent_of_strongest": 2, "kinetic_energy_and_motion": "Te 56%, Cd 39%; stretches Cd–Te"}, {"frequency_cm-1": 153, "symmetry": "A″", "area_percent_of_strongest": "<1", "kinetic_energy_and_motion": "Te 61%, Cd 36%; stretches Cd–Te"}, {"frequency_cm-1": 170, "symmetry": "A′", "area_percent_of_strongest": 15, "kinetic_energy_and_motion": "Se 66%, Cd 30%; stretches Cd–Se"}, {"frequency_cm-1": 171, "symmetry": "A″", "area_percent_of_strongest": 10, "kinetic_energy_and_motion": "Se 74%, Cd 22%; stretches Cd–Se"}, {"frequency_cm-1": 177, "symmetry": "A′", "area_percent_of_strongest": 18, "kinetic_energy_and_motion": "Se 68%, Cd 26%; stretches Cd–Se"}, {"frequency_cm-1": 177, "symmetry": "A″", "area_percent_of_strongest": 7, "kinetic_energy_and_motion": "Se 69%, Cd 27%; stretches Cd–Se"}, {"frequency_cm-1": 181, "symmetry": "A″", "area_percent_of_strongest": 19, "kinetic_energy_and_motion": "Se 68%, Cd 26%; stretches Cd–Se"}, {"frequency_cm-1": 181, "symmetry": "A′", "area_percent_of_strongest": 20, "kinetic_energy_and_motion": "Se 68%, Cd 27%; stretches Cd–Se"}], "optical_modes_by_where_symmetry_allows_them": {"Raman and infrared": "16A′ + 17A″"}, "mean_electronic_permittivity": 7.24}, "structure": {"cell": {"a": 7.808, "b": 13.531, "c": 7.801, "beta": 109.37}, "sites": [["Cd", "4a", 0, 0.0756, 0], ["Cd", "4a", 0.0038, 0.2404, 0.5182], ["Cd", "4a", 0.0236, 0.4164, 0.0196], ["Te", "4a", 0.3831, 0.0846, 0.1373], ["Te", "4a", 0.3844, 0.2533, 0.6368], ["Se", "4a", 0.3839, 0.42, 0.138]], "relaxed_in": "r²SCAN+rVV10", "starting_structure": "a calculated one from the Alexandria database"}, "ground_state": {"method": "r²SCAN+rVV10", "program": "dft", "energy_above_hull_meV_per_atom": 7, "magnetic_order": "none"}, "notes_on_the_results": {"notes": ["Its lines under 50 cm⁻¹ aren't counted among the strongest, in the shares or in the efficiencies. They lie close to the laser's own line, and their areas go nearly as the inverse square of an unsure frequency. As calculated, and in percent of the strongest line above 50 cm⁻¹, those areas are under 1 at 28, 2 at 28, under 1 at 35, 3 at 37, 21 at 41 and 20 at 41 cm⁻¹.", "In the vibration at 117 cm⁻¹, with the largest move of an atom taken as 0.1 Å, the first-order changes of length include +0.04 to +0.09 Å for Cd–Se (2.65 to 2.66 Å long) and −0.08 to +0.01 Å for Cd–Te (2.81 to 2.83 Å long).", "For the three strongest lines above 50 cm⁻¹, the sites with at least 15% of the kinetic energy are: Cd3 (28%), Cd2 (25%) and Cd1 (19%) in the A′ line at 117 cm⁻¹; Cd1 (35%), Te1 (32%) and Te2 (25%) in the A′ line at 140 cm⁻¹; Cd2 (28%), Cd3 (22%) and Cd1 (15%) in the A′ line at 52 cm⁻¹. An element's sites are numbered in the structure's order.", "With a least direct gap of only 1.05 eV in r²SCAN+rVV10, the Raman strengths are rough, and in our test a gap of 1.2 eV gave ZnO the wrong strongest line. They grow fast as a gap narrows, so any error in the gap shows in them, and a laser of 2.33 eV that is near the real gap, or above it, gives other strengths, by resonance.", "Polar modes are given at their transverse frequencies, with only the Raman area that is scattered within about 15 cm⁻¹ of those. Their longitudinal and oblique waves scatter at other frequencies, up to 191 cm⁻¹, and are left out of the lines, the total and the shares."]}, "run_times": {"this_property": ["r²SCAN+rVV10 finite-difference Γ-point phonons with their ground state (12 atoms, 4×4×4 k-mesh): 14 s on one H100 GPU.", "r²SCAN DFPT permittivity and Born charges with their ground state (12 atoms, 4×4×4 k-mesh, 6×6×6 k-mesh for the density and further k-points of its own for the field's response): 8.2 min on 16 vCPUs (Intel Xeon).", "r²SCAN DFPT Raman tensors and χ⁽²⁾ with their ground state (12 atoms, 3×3×3 k-mesh, 7×7×7 k-mesh for the density and further k-points of its own for the field's response): 73 min on 16 vCPUs (AMD EPYC).", "Together these used 22 vCPU-hours and 14 s of an H100."]}}